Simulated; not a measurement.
{"film": "amorphous In–Ga oxide (In:Ga = 2:1)", "defect": "one H in an oxygen vacancy", "series": "Single H atoms in oxygen vacancies in amorphous In–Ga oxide (In:Ga = 2:1), from site to site", "method": "Plane-wave PAW DFT in our DFT code, at the one k-point (¼, ¼, ¼) and at the film's own fixed lattice. r²SCAN found the structures, with the middle of a smooth cutoff at 330 eV in the searches and then at 540 eV. HSE06, DD-PBE0 and HISS are single points at those structures, at 510 eV. DD-PBE0 has 1/ε∞ = 0.259 of exact exchange, by the film's calculated ε∞, and HISS is a double range-separated hybrid. An even number of electrons was relaxed without spin, and then tested for a lower magnetic state in r²SCAN, but in the hybrids only at saddles with a narrow gap. \"HSE06, relaxed\" is no single point, but has each structure converged again in HSE06. At each charge DFT relaxed starting structures about the site, and for a full shell that stayed there a learned potential proposed more. The lowest form at the site was taken, which needn't be the lowest in the cell. Where hops were searched, it then settled, step by step, into any lower minimum that it reaches with its electrons kept, either over less than 0.2 eV or, if that minimum is no hop away, by a way no higher than its lowest hop. Values are for the settled form unless they say otherwise. Only forms with the H on metal were searched, and a hydroxyl beside trapped electrons may lie lower. Further electrons count as the defect's if a metal within 4.2 Å of the H has a good share of them, so their trap may be a new bond beside it. Some starts at −1 moved metals or an O by 1 to 3 Å to make room for one, and how fast such a form arises is unknown. The learned potential followed up only the first round of those starts, and only where that gave a new or lower form. A formation energy has the Fermi level at the conduction edge, counts O from ½O₂ and H from ½H₂ at rest, and has Kumagai and Oba's correction for a charge's images. A level (q/q′) is the Fermi level at which those charges tie. Levels are counted from the same method's conduction edge in the perfect cell, with its atoms at rest, so a negative one is in the gap and a positive one in the band. That edge is at Γ, from a 2×2×2 mesh. Electrons that spread over more than a quarter of the atoms are the band's, and give no value. Atoms' shares and charges, lengths and harmonic wavenumbers are r²SCAN's. A free energy adds the ideal gas and three modes for each atom that comes or goes, and no other change in the film's vibrations or edges. To see whether the glass itself had relaxed, each full shell's form was undone, with any missing O put back in the best of up to 25 holes. A form one hop away wasn't, and may include such a gain. It's the end of one of the lowest few hops, and others may end lower. In, Ga and Zn count as bonded to O within 2.65, 2.35 and 2.5 Å, and to H within 2.45, 2.2 and 2.25. A bond to O is broken or made if it passes that by 0.15 Å on both sides. Coordinates are in Å from the O, the vacant site, the H or the middle of two H.", "film's_making": "The film is modelled by 8 cubic, periodic and stoichiometric cells of 180 atoms, with no surface and no hydrogen of their own. A learned potential cooled each from a melt, at 10 K/ps from 1,900 to 700 K, at no pressure. r²SCAN relaxed the cells to zero pressure, though a cube keeps a shear stress of about 1 GPa, and aged them: it put a vacancy (neutral, and +2) or a proton at each O, or a hydride beside each metal atom, relaxed, undid that and relaxed again, and kept any form that was over 0.04 eV lower with no O–O or metal–metal bond. A wider search can still find lower ones. A sputtered or ALD film isn't made so, and its structure may differ.", "known_errors": "At 34 sites r²SCAN's search was repeated with twice the effort and another seed. Of their 60 forms, 49 kept their energy within 0.05 eV. Seven came out lower, by up to 0.4 eV (about 30% of r²SCAN's gap), and four higher, by up to 0.75. Forms in five compositions were relaxed again in cells eight times as large, in r²SCAN at the lower cutoff and with no new search. Some bare vacancies then gave their electrons to the band, and fell by 0.4 to 1.5 eV (30% of r²SCAN's gap or more), so the small cell can hold forms that a film wouldn't. They were all three neutral ones whose filled level lay within 0.3 eV of the conduction edge, three of 13 from there to 0.7, and seven of nine at +1 within 0.6, but none of 13 deeper forms. With electrons kept at the defect, 39 levels moved by 0.05 eV (root mean square; 4% of that gap), and 81 formation energies by 0.06, but 20 others, in which more than five atoms move over 0.5 Å, by 0.18 (15%). At the same structures, 16 r²SCAN levels differed in VASP by 0.04 eV, and 40 formation energies by 0.07 (root mean squares; 3 and 5% of the gap). From each method's conduction edge, 29 levels lay on average 0.57 eV higher in r²SCAN than in the RPA with G₀W₀'s edge, and 0.40 higher in HSE06 (19 and 14% of G₀W₀'s gap). DD-PBE0's and HISS's differed from the RPA's by 2 and 5% of it (root mean squares), though their gaps are 17% wider. Those tests were made before starts that rearrange the film were added at −1. With about twice the starts, that form's energy then stayed within 0.05 eV at 11 of 16 sites, fell at two, by up to 0.7 eV (about half of r²SCAN's gap), and rose at three, by up to 0.5. In cells eight times as large, 20 forms with two electrons trapped beside one H were relaxed again too. Five of the nine whose filled level lay over r²SCAN's conduction edge or within 0.3 eV of it gave them to the band, but none of 11 deeper ones. With their electrons kept, their levels moved by 0.05 eV (root mean square; 3% of r²SCAN's gap). ", "lab_check": "We found no measured thermodynamic level or formation energy of this defect in an amorphous film, so those and their trends with composition are unchecked. In crystalline ZnO, r²SCAN makes H on an O site a shallow donor, as is observed. Five of hydrogen's harmonic wavenumbers in crystalline ZnO and In₂O₃ were 5.3% from measured ones in r²SCAN (root mean square, with the stretches' anharmonicity taken out), which just misses our bar of 5%. This defect's two were 8% low and 5% high. HSE06's gap of amorphous InGaZnO₄ is 21% under measured ones, and DD-PBE0's and HISS's are 8 to 9% over.", "cell": {"atoms": "In48 Ga24 O108", "side_Å": 13.2, "film's_density_g/cm³": 6.44}, "site": "cell 5, site 160 (InGa2), an O that was chosen at random, apart from its cell's others", "that_O_in_the_perfect_film": {"its_metals_(and_how_many_O_each_has)": "Ga at 1.85 Å (5 O), Ga at 1.87 Å (5 O), In at 2.30 Å (6 O)", "Bader_charge_e": -1.31, "electron's_potential_energy_over_the_mean_at_O_eV": 0.1, "atoms_within_3.5_Å_xyz": "O 0.00 0.00 0.00; Ga -1.61 0.49 0.78; Ga 0.94 -1.62 0.04; In 0.80 1.00 -1.92; O 2.26 -0.52 -1.03; O -0.01 -2.67 -1.19; O -2.35 1.68 -0.51; O -2.82 -1.01 -0.36; O -0.64 -0.18 -2.96; O -0.08 -2.72 1.40; O -1.39 2.09 1.82; O -2.08 -0.59 2.24; O 1.93 2.39 -0.63; In -1.74 -1.75 -2.01; In 3.21 0.90 0.31"}, "cell's_gap_eV": {"r²SCAN": 1.41, "HSE06": 2.38, "DD-PBE0": 3.16, "HISS": 3.32, "HSE06, relaxed": 2.33}, "calculated_static_permittivity_in_the_correction": 14.8, "charges": [{"charge": "+1", "starting_structures": "28", "hydrogen_is": "H on metal", "hydrogen": [{"nearest_O_Å": 2.603, "its_metals": "Ga at 1.77 Å (4 O), Ga at 1.79 Å (4 O)", "Bader_charge_e": -0.48}], "from_the_chosen_site_Å": 0.51, "film's_change": {"furthest_move": "O by 0.75 Å", "move_over_0.5_Å": "1 O", "bonds_broken": "1 In–O and 1 Ga–O", "bonds_made": "3 In–O"}, "atoms_within_3.5_Å_xyz": "H 0.00 0.00 0.00; Ga 1.00 -1.40 -0.42; Ga -1.60 0.70 0.37; O 2.13 -0.17 -1.49; O 0.01 -2.52 0.96; O -1.99 -0.36 1.86; O -2.68 -0.62 -0.77; O 0.03 -2.33 -1.67; O -1.29 2.29 1.37; O -2.13 1.95 -1.00; In 0.99 1.40 -2.61; O -0.56 0.12 -3.28; In -1.74 -1.54 -2.45; O 1.98 2.63 -1.09; In -0.87 -1.93 2.77; O 3.03 0.15 1.72; O 2.45 -2.49 0.06", "H's_wavenumbers_cm⁻¹": [1398, 874, 686], "formation_energy_eV": {"r²SCAN": 3.08, "HSE06": 3.11, "DD-PBE0": 3.46, "HISS": 3.71, "HSE06, relaxed": 3.26}, "of_which_the_images'_correction_in_r²SCAN_eV": 0.07, "a_lower_form_one_hop_away": {"hop": "H moves among the metals", "barrier_in_r²SCAN_eV": 0.94, "formation_energy_eV": {"r²SCAN": 2.67, "HSE06": 2.86, "DD-PBE0": 3.22, "HISS": 3.74, "HSE06, relaxed": 3.01}}, "to_add_for_a_free_energy_eV": {"for its O, against 0.2 bar of O₂": {"100 °C": -0.39}, "for its H, against 0.05 bar of H₂": {"100 °C": 0.3}, "note": "Those two gases can't be in equilibrium together. In H₂, water sets a far lower potential for O, which wasn't calculated."}}, {"charge": "0", "starting_structures": "9, of which 8 gave electrons to the conduction band", "hydrogen_is": "H on metal", "hydrogen": [{"nearest_O_Å": 2.632, "its_metals": "Ga at 1.62 Å (4 O)", "Bader_charge_e": -0.47}], "trapped_electrons": {"of_the_highest_filled_level": "In with 5 O has 20% (and gains 0.32 e), Ga with 4 O has 15% (and gains 0.30 e)", "closest_of_those_metals": "In–Ga at 3.13 Å, against 3.38 in the perfect film"}, "from_the_chosen_site_Å": 0.35, "film's_change": {"furthest_move": "O by 1.66 Å", "move_over_0.5_Å": "2 O, 1 In and 1 Ga", "bonds_broken": "2 In–O and 1 Ga–O", "bonds_made": "4 In–O and 1 Ga–O"}, "trapped_electrons'_Kohn–Sham_level_eV": {"r²SCAN": -0.12, "HSE06": -0.58, "DD-PBE0": -1.3, "HISS": -1.11, "HSE06, relaxed": -0.63}, "formation_energy_eV": {"r²SCAN": 4.96, "HSE06": 4.85, "DD-PBE0": 4.88, "HISS": 5.18, "HSE06, relaxed": 4.96}}, {"charge": "−1", "starting_structures": "108, of which 68 gave electrons to the conduction band, 3 went to another place or bonding, 3 trapped their charge elsewhere in the film and 1 were passed over, as undoing such a form left the glass itself lower", "hydrogen_is": "H on metal", "hydrogen": [{"nearest_O_Å": 2.729, "its_metals": "Ga at 1.58 Å (4 O)", "Bader_charge_e": -0.47}], "trapped_electrons": {"of_the_highest_filled_level": "In with 5 O has 19% (and gains 0.55 e), Ga with 4 O has 19% (and gains 0.58 e)", "closest_of_those_metals": "In–Ga at 2.70 Å, against 3.38 in the perfect film"}, "from_the_chosen_site_Å": 0.42, "film's_change": {"furthest_move": "O by 1.78 Å", "move_over_0.5_Å": "2 O, 2 Ga and 1 In", "bonds_broken": "2 In–O and 1 Ga–O", "bonds_made": "4 In–O and 1 Ga–O"}, "atoms_within_3.5_Å_xyz": "H 0.00 0.00 0.00; Ga -1.47 0.37 0.47; Ga 0.98 -2.29 -0.65; O 2.21 -0.72 -1.43; O -1.34 1.96 1.53; O -1.96 -0.74 1.92; O -2.24 1.55 -0.84; In 1.07 0.87 -2.50; O -2.70 -1.12 -0.65; O 2.02 2.16 -1.01; In -1.29 -1.99 -2.09; O -0.01 -3.09 0.94; O -0.45 -0.34 -3.25; In 3.31 0.69 -0.05", "H's_wavenumbers_cm⁻¹": [1789, 667, 590], "trapped_electrons'_Kohn–Sham_level_eV": {"r²SCAN": -0.25, "HSE06": -0.8, "DD-PBE0": -1.52, "HISS": -1.32, "HSE06, relaxed": -0.95}, "formation_energy_eV": {"r²SCAN": 5.15, "HSE06": 4.78, "DD-PBE0": 4.46, "HISS": 4.72, "HSE06, relaxed": 4.85}, "of_which_the_images'_correction_in_r²SCAN_eV": 0.05, "to_add_for_a_free_energy_eV": {"for its O, against 0.2 bar of O₂": {"100 °C": -0.39}, "for its H, against 0.05 bar of H₂": {"100 °C": 0.3}, "note": "Those two gases can't be in equilibrium together. In H₂, water sets a far lower potential for O, which wasn't calculated."}}], "level_(+1/−1)_from_the_conduction_edge_eV": {"r²SCAN": 1.04, "HSE06": 0.84, "DD-PBE0": 0.5, "HISS": 0.5, "HSE06, relaxed": 0.79}, "that_level_with_the_lower_forms_one_hop_away_eV": {"r²SCAN": 1.24, "HSE06": 0.96, "DD-PBE0": 0.62, "HISS": 0.49, "HSE06, relaxed": 0.92}, "stable_charge_at_the_conduction_edge,_before_any_hop": {"r²SCAN": "+1", "HSE06": "+1", "DD-PBE0": "+1", "HISS": "+1", "HSE06, relaxed": "+1"}, "those_methods_agree_on_it": true, "notes": ["At charge 0, in r²SCAN and HSE06, the highest filled level lies over the conduction edge or within 0.6 eV of it, so in a larger cell the band may take its electrons.", "At charge −1, in r²SCAN, the highest filled level lies over the conduction edge or within 0.3 eV of it, so in a larger cell the band may take its electrons.", "At charge −1, a start in which the vacancy or its H went to another place or bonding lay 0.3 eV lower in the search.", "At charge −1, the film doesn't go back once the defect is undone, but in r²SCAN stays 0.98 eV over where it began.", "HSE06's relaxation of the perfect film moved an atom by 0.6 Å, so its formation energies may include a change of the film's own."], "note_on_the_runs": "A run of rough relaxations has up to four, with the time of all and the steps of the longest.", "run_times": ["rough r²SCAN relaxations of a search, in our DFT code, 12 runs (180 atoms): 65 to 571 s each on 8 vCPUs (AMD EPYC, Intel Xeon).", "relaxations with a learned potential, and not DFT, 2 runs (180 atoms): 7 to 9 s each on one shared H100.", "rough r²SCAN relaxations of a search, in our DFT code, 68 runs (180 atoms): 112 to 3,028 s each on 4 vCPUs (AMD EPYC, AMD EPYC 9755, Intel Xeon).", "r²SCAN relaxation and single point, in our DFT code, 7 runs (180 atoms): 181 to 626 s each on 8 vCPUs (AMD EPYC, AMD EPYC 9755, Intel Xeon).", "single points in HSE06, DD-PBE0, HISS, with the search for lower states, in our DFT code, 3 runs (180 atoms): 44 to 149 s each on one H100.", "HSE06 relaxation and single point, in our DFT code, 3 runs (180 atoms): 24 to 63 s each on one H100.", "single points in HSE06, DD-PBE0, HISS, with the search for lower states, in our DFT code (180 atoms): 1,128 s on 16 vCPUs (Intel Xeon).", "HSE06 relaxation and single point, in our DFT code (180 atoms): 388 s on 16 vCPUs (AMD EPYC).", "r²SCAN force constants by finite differences, in our DFT code, 3 runs (180 atoms): 171 to 426 s each on 8 vCPUs (AMD EPYC, AMD EPYC 9755).", "the molecule O₂ in each method, in our DFT code (2 atoms): 82 s on one H200.", "the molecule H₂ in each method, in our DFT code (2 atoms): 61 s on one H200.", "single points in HSE06, DD-PBE0, HISS, with the search for lower states, in our DFT code (180 atoms): 40 s on one H200.", "HSE06 relaxation and single point, in our DFT code (180 atoms): 22 s on one H200.", "single points in r²SCAN, HSE06, DD-PBE0, HISS, with the search for lower states, in our DFT code (180 atoms): 133 s on one H200.", "single points in HSE06, with the search for lower states, in our DFT code (180 atoms): 39 s on one H200."]}